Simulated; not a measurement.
{"step": "C2H2* → 2 CH*", "covered_by": "N*, 4 in the cell, or 4.0 a nm²", "face": "Rh(111)", "about": "Part of a network of reactions for the thermal atomic layer deposition of Rh on itself. The slab was cut from the crystal at rev-vdW-DF2's lattice (a = 3.811 Å), and is 6.6 Å thick, with its lowest 50% of atoms held. In rev-vdW-DF2's tests of this slab with Cl, CO and an adatom, a finer k-mesh than the energies' moved an energy of adsorption by up to 0.01 eV (0.6%), a wider cell (where the site was the same) by 0.04 eV (2.1%), and more held layers by 0.06 eV (3.0%), where the percentages are of those energies' mean size. The clean slab has no moment in rev-vdW-DF2, but r²SCAN+rVV10 has a magnetic state that is 3 meV an atom lower, which isn't used.", "method": "Plane-wave PAW DFT in our DFT code. rev-vdW-DF2 made the structures and vibrations, from starts that learned potentials proposed, and r²SCAN+rVV10, optB88-vdW and RPBE are single points on those structures. optB88-vdW is close kin to rev-vdW-DF2, so their agreement shows little. RPBE has no dispersion, so it binds large fragments too weakly, to the slab and to each other. A star marks what is adsorbed. Energies are electronic, with no zero-point energy unless they say so. PET-MAD ran with D3 dispersion. The slab is Rh64, with its lowest 32 atoms held, in a cell of 1.01 nm² by 22.5 Å, with a dipole correction. Its k-mesh is 2×2 shifted for structures and 3×3 shifted for energies, which are extrapolated from a Gaussian smearing of 0.2 eV. Each energy had a search for lower electronic states. rev-vdW-DF2's also tested for a magnet, and the other methods have spin only where it found one. In a bond or a structure the slab's atoms are marked (s) and the layer's (l), and z is from the slab's highest atom under the layer alone. Atoms count as bonded within 1.22 times the sum of their covalent radii plus 0.1 Å, and hollows of different stacking aren't told apart. Wavenumbers are with the slab held still, so by the reduced mass the stretch of a bond to one of its atoms is too low, by up to about half where that atom is much the lighter. The layer is held still too, so the stretch of a heavy atom's bond to one of its light atoms can be several times too low. The layer's copies are spectators, and whatever the equation names is added to them. Every structure has that same count, which stay whole on the slab but are arranged anew, and its energy is taken against the layer alone, as its own search arranged it, which needn't be the lowest way. What is added can squeeze the spectators into the rest of a small cell, which can cost more than on a wide face at this coverage. Only a metal atom that is added, bare or in a complex, may bond to spectators, and not if one of its ligands is their like. Any other bond to one counts as another species, and so as another step. Whether such a layer would form, or last at a process's temperature, isn't tested here. Each reactant and product is at its lowest found, in a cell of its own with the whole layer.", "the_layer_alone_in_rev-vdW-DF2": {"copies_by_their_bonds": {"N to 3 Rh": 4}}, "search": "The learned potential PET-MAD began 18 scans and 40 guesses with the bonds half made, tried tops in 112 further arrangements of the spectators, and refined the lowest. DFT tried 3 of its lowest paths, and a lower one may exist. Moves between sites, of the spectators too, are taken to be faster than the step.", "known_errors": ["Against 15 barriers of small molecules on Ru, Rh, Ir and NiAl, derived from measurements (three are those of functionals that match molecular beams, one of them RPBE), the mean absolute error was 0.41 eV (46% of the mean size) in rev-vdW-DF2, 0.50 (55%) in r²SCAN+rVV10, 0.35 (39%) in optB88-vdW and 0.16 (18%) in RPBE. On average rev-vdW-DF2 put the 7 from the gas 0.56 eV (77%) too low, the 5 splittings on the surface 0.29 eV (31%) too low and the 3 recombinations 0.28 eV (22%) too high. In rev-vdW-DF2, 29 differences between them of over 0.2 eV (0.87 on average) were 58% off, and 86% had the right sign. So rev-vdW-DF2 missed our pass mark (0.2 eV and 25%, with differences under 50% off and 85% right in sign). RPBE met it. Trends between faces are barely tested. No measured case had a halogen, a precursor or a large ligand, or was on Mo or a silicide.", "That check is of clean faces. Among spectators only two values were checked, water's binding among O on Ru and CO's barrier to burning among O on Rh (with 0.44 of a layer, against the measured 0.5), and the mean absolute error was 0.18 eV (20% of the mean size) in rev-vdW-DF2, 0.33 (37%) in r²SCAN+rVV10, 0.18 (21%) in optB88-vdW and 0.27 (30%) in RPBE. These are too few for a pass.", "A lower arrangement may exist. A fragment that is no step's reactant has seldom had such a start.", "Of 161 random states and tops on covered faces, a search twice as long from another seed found one lower by over 0.1 eV for 29 (18%), by 1.12 eV at most, and only a higher one for 25. It found one for 1 of the 2 that had none.", "In 14 random cases with no spin in the narrower cells, VASP's r²SCAN+rVV10 gave the saddles' heights over their two ends within 0.008 eV of this program's on average (1.0% of their mean size), and 0.04 eV at worst."], "outcome": "The top is a saddle that was converged on DFT's forces, with a negative curvature along its mode. DFT relaxations from its two sides gave the structures before and after it. Those could stop at 0.05 eV/Å, so either may be a shelf and no true minimum. It's the highest point of a path of several stages, not all of which DFT followed. This stage only stretches the bond past its limit, and the step then ends over a later saddle, 0.00 eV lower in rev-vdW-DF2.", "top_above_the_reactants_eV": {"covered": {"rev-vdW-DF2": 0.66, "r²SCAN+rVV10": 0.66, "optB88-vdW": 0.75, "RPBE": 0.68, "range": "0.09 eV, 13% of their mean size (0.09 eV without RPBE)"}, "clean": {"rev-vdW-DF2": 0.68, "r²SCAN+rVV10": 0.65, "optB88-vdW": 0.73, "RPBE": 0.72}}, "top_above_the_free_molecule_eV": {"covered": {"rev-vdW-DF2": -1.92, "r²SCAN+rVV10": -2.19, "optB88-vdW": -1.71, "RPBE": -1.16, "range": "1.03 eV, 59% of their mean size (0.48 eV without RPBE)", "signs": "agree"}, "clean": {"rev-vdW-DF2": -2.18, "r²SCAN+rVV10": -2.5, "optB88-vdW": -1.98, "RPBE": -1.37}}, "top_above_the_products_eV": {"covered": {"rev-vdW-DF2": 0.8, "r²SCAN+rVV10": 0.86, "optB88-vdW": 0.83, "RPBE": 0.79, "range": "0.07 eV, 9% of their mean size (0.06 eV without RPBE)"}, "clean": {"rev-vdW-DF2": 1.14, "r²SCAN+rVV10": 1.21, "optB88-vdW": 1.13, "RPBE": 1.13}}, "reaction_energy_eV": {"covered": {"rev-vdW-DF2": -0.14, "r²SCAN+rVV10": -0.2, "optB88-vdW": -0.08, "RPBE": -0.12, "range": "0.12 eV, 89% of their mean size (0.12 eV without RPBE)", "signs": "agree"}, "clean": {"rev-vdW-DF2": -0.46, "r²SCAN+rVV10": -0.57, "optB88-vdW": -0.4, "RPBE": -0.4}}, "rise_of_the_top_from_the_clean_face_eV": {"rev-vdW-DF2": 0.26, "r²SCAN+rVV10": 0.31, "optB88-vdW": 0.28, "RPBE": 0.22, "range": "0.09 eV, 34% of their mean size (0.05 eV without RPBE)", "signs": "agree"}, "rates": {"about": "By transition-state theory, at kT/h over the highest in free energy of the top and the two sides, with no tunnelling, diffusion or count of equivalent paths. Where two fragments meet, a constant is per site, and is to be multiplied by both coverages. The adsorbate's atoms vibrate harmonically on a rigid slab, with imaginary modes and those under 50 cm⁻¹ raised to that, which understates the entropy of what is loosely bound. They leave out the layer's own vibrations and the entropy of its arrangements.", "°C": [200, 300, 400], "forward": {"rev-vdW-DF2_zero_point_change_to_the_top_eV": -0.07, "rev-vdW-DF2_prefactor_over_the_top_at_300_°C_per_s": "5.3e+12", "log10_rate_constant_per_s": {"rev-vdW-DF2": [6.4, 7.5, 8.3], "r²SCAN+rVV10": [6.4, 7.5, 8.3], "optB88-vdW": [5.5, 6.8, 7.7], "RPBE": [6.2, 7.4, 8.2], "range": [0.9, 0.7, 0.6], "range_without_RPBE": [0.9, 0.7, 0.6]}}, "backward": {"rev-vdW-DF2_zero_point_change_to_the_top_eV": 0.0, "rev-vdW-DF2_prefactor_over_the_top_at_300_°C_per_s": "7.6e+12", "log10_rate_constant_per_s": {"rev-vdW-DF2": [4.4, 5.9, 6.9], "r²SCAN+rVV10": [3.8, 5.4, 6.5], "optB88-vdW": [4.1, 5.6, 6.7], "RPBE": [4.4, 5.9, 7.0], "range": [0.6, 0.5, 0.5], "range_without_RPBE": [0.6, 0.5, 0.4]}}, "from_the_gas": {"about": "Of an ideal gas that is trapped at every collision, and then either leaves or takes this step, on 15 sites a nm². It assumes a free way to where the path begins, which may be a ready hole in the layer, so the real chance may be orders of magnitude lower.", "collisions_per_site_and_s_at_10_Pa": [16000.0, 14000.0, 13000.0], "log10_chance_per_collision_if_the_way_in_is_free": {"rev-vdW-DF2": [0.0, 0.0, 0.0], "r²SCAN+rVV10": [0.0, 0.0, 0.0], "optB88-vdW": [0.0, 0.0, 0.0], "RPBE": [0.0, 0.0, 0.0], "range": [0.0, 0.0, 0.0], "range_without_RPBE": [0.0, 0.0, 0.0]}}}, "in_rev-vdW-DF2": {"apart": {"C2H2*": "C to 2 Rh (×2)", "CH*": "C to 3 Rh"}, "along_the_path": {"before": {"eV_against_the_top_on_the_structures_mesh": -0.49, "parting_C1–C3_Å": 1.42, "bonded": "C to 3 Rh (×2)"}, "top": {"eV_against_the_top_on_the_structures_mesh": 0.0, "parting_C1–C3_Å": 1.93, "bonded": "C to 3 Rh (×2)"}, "after": {"eV_against_the_top_on_the_structures_mesh": -0.04, "parting_C1–C3_Å": 2.23, "bonded": "C to 3 Rh (×2)"}}, "at_the_top": {"bonds_to_the_slab_Å": {"C1–Rh(s)": [1.95, 2.02, 2.08], "C3–Rh(s)": [1.94, 2.05, 2.05]}, "own_bonds_Å": {"C1–H2": 1.1, "C3–H4": 1.1}, "bader_charge_e": -0.41, "bader_charges_e": {"C1": -0.31, "H2": 0.11, "C3": -0.32, "H4": 0.11}, "work_function_eV": {"the_layer_alone": 5.8, "with_it": 5.39}, "wavenumbers_cm-1": "129 330 376 412 571 586 735 751 851 921 3012 3020", "to_the_nearest_spectators_Å": ["C1–N(l) 3.04", "C3–N(l) 3.95", "C1–N(l) 4.47"], "structure_Å": "C1 0.00 0.00 1.30; H2 0.00 0.19 2.39; C3 0.06 -1.93 1.32; H4 0.02 -2.12 2.40; Rh(s) 1.50 -0.97 0.23; Rh(s) 0.11 1.41 -0.03; Rh(s) -1.26 -0.98 0.08; Rh(s) 0.19 -3.31 -0.05; N(l) 3.03 -0.10 1.13; N(l) -2.56 -4.87 1.03; N(l) -3.91 2.16 1.02"}}, "notes": ["On the clean face, the C–C distance is already 2.11 Å in the minimum before the saddle, which is past what counts as a bond."], "doubts": ["The barrier to getting through the layer from the gas has no estimate here, and may be what limits this step.", "Some of these results are doubtful; see the notes after them."], "notes_on_the_results": {"doubts": ["On a rigid slab the saddle has no imaginary mode, so its lowest one is left out of the rates."]}, "run_times": ["a search for a fragment's layers with the learned potential PET-MAD (84 atoms): 974 s on 16 vCPUs (AMD EPYC).", "anneals by molecular dynamics, and relaxations with a learned potential, and not DFT (68 atoms): 95 s on one shared H100.", "relaxations with a learned potential, and not DFT (68 atoms): 1 s on one shared H100.", "rev-vdW-DF2 relaxation of a slab in our DFT code, 5 runs (68 atoms): 28 to 45 s each on 16 vCPUs (AMD EPYC).", "rev-vdW-DF2 single point on a slab in our DFT code, with a search for lower electronic states, 3 runs (68 to 72 atoms): 59 to 365 s each on 16 vCPUs (AMD EPYC, Intel Xeon).", "a search for a fragment's poses with the learned potential PET-MAD (68 atoms): 91 s on 16 vCPUs (AMD EPYC).", "a search for a step's saddles with the learned potential PET-MAD, 3 runs (68 to 72 atoms): 241 to 570 s each on 16 vCPUs (AMD EPYC, Intel Xeon).", "a search for a fragment's poses among spectators with the learned potential PET-MAD (72 atoms): 98 s on 16 vCPUs (AMD EPYC).", "rev-vdW-DF2 search for a saddle and its ends in our DFT code, with the learned potential PET-MAD choosing the steps, 3 runs (72 atoms): 560 to 1,972 s each on 16 vCPUs (AMD EPYC, Intel Xeon).", "r²SCAN+rVV10 single point on a slab in our DFT code, with a search for lower electronic states, 2 runs (68 to 72 atoms): 112 to 254 s each on 16 vCPUs (AMD EPYC, Intel Xeon).", "optB88-vdW single point on a slab in our DFT code, with a search for lower electronic states, 2 runs (68 to 72 atoms): 33 to 110 s each on 16 vCPUs (AMD EPYC, Intel Xeon).", "RPBE single point on a slab in our DFT code, with a search for lower electronic states, 2 runs (68 to 72 atoms): 34 to 115 s each on 16 vCPUs (AMD EPYC, Intel Xeon).", "rev-vdW-DF2 force constants of an adsorbate by finite differences in our DFT code (72 atoms): 559 s on 16 vCPUs (Intel Xeon)."]}